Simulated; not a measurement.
{"material": "amorphous AlN", "defect": "interstitial Na", "method": "These results are calculated by density functional theory, in the hybrid HSE06 unless a key names another functional. The film is modelled by 6 periodic cells, with no surface, which were chosen from 12 for a low energy and a wide gap. First the learned potential PET-MAD-S 1.6 quenched them from the melt at about 100 K/ps, with springs to keep hot anions from pairing. r²SCAN then aged each by keeping whichever of over 100 local disturbances lowered it, and r²SCAN+rVV10 relaxed it to zero stress. Plain r²SCAN then relaxed its atoms once more. Each site is a random hollow of a cell. The film only relaxes about the defect, and isn't melted or annealed with it, so an impurity that was there during growth may be bonded otherwise. The search can move the defect by a bond or more, and to another place at each charge. Our plane-wave PAW DFT code relaxed each charge at fixed volume and spin, first in r²SCAN (500 eV) from distorted starts and from the neighbouring charges' structures, and then in HSE06 (450 eV) from the best of those, at the k-point (¼, ¼, ¼), with Γ too for the band edges. Spin–orbit coupling and zero-point motion are left out. Charged cells have Kumagai and Oba's correction, and vertical levels that of Gake et al., both in our own code, with the film's dielectric constants from perturbation theory in r²SCAN, at Γ in one to three of its cells.", "known_error": "In our tests, mostly on vacancies, H and main-group guests in oxides and nitrides, a site's thermodynamic level in HSE06 moved by 0.05 eV in VASP at the same structures (root mean square), by 0.2 in a cell four times as large, and by 0.2 with 60% more starts, which moved a mean of six sites by 0.1. Most hardly moved, and a few by 1 eV or more. Those starts moved HSE06's vertical levels by 0.4 eV, and formation energies in both HSE06 and r²SCAN by 0.2, apart from two sites in Si₃N₄. Where we compared them, HSE06's gaps of such cells lay from about 1.5 eV under measured ones (SiO₂ and AlN) to about 1 over (Nb₂O₅), so whether a level near an edge is in a real film's gap isn't settled.", "check_against_measurements": "We found no measured level of an identified defect in an amorphous nitride. In HSE06, eleven vertical levels in amorphous oxides were 0.9 eV from measured absorption, photoemission and detrapping energies (root mean square), which misses our bar of 0.6, though an absorption also has the attraction that these leave out. The error in a change was 1.2 eV, against 2.1 for predicting none. HSE06's thermodynamic levels in two silicate glasses failed against redox potentials in melts: under 80% of pairs were in order, and changes were worse than predicting none. A melt compensates each charge and these cells don't, and the errors follow the defect's charge, by about 1 eV for each unit.", "definitions": "A level is the Fermi level at which two relaxed charges are equal in energy, whatever barrier lies between them. A vertical level keeps the atoms of its first charge, and has no attraction between electron and hole. Each method's edges are its own highest filled and lowest empty levels of the same cell with nothing added. They can be tail states, and they and the film's own traps can lie on the miscoordinated atoms that a fast quench leaves. U is the level at which a charge gains an electron less that at which it loses one. It is given only at sites where every carrier is on or beside the defect, and the spin on the Na changes in both steps with no bond between anions made or broken, so its mean needn't be the difference of the mean levels. A carrier counts as spread if under about half of it lies in a sphere of 15 atoms' volume. So small a cell can't hold a shallow, hydrogen-like state. A state with no unpaired electron is spin-restricted. Each method has its own state of each charge, which is the lowest that it found, except that one with a spread carrier has to be 0.7 eV lower to count, and one with a carrier trapped elsewhere 0.5 eV. Charges that weren't tried can be lower, as the film itself can trap further carriers. A bond is any contact within 0.45 Å of the covalent radii's sum that no third atom bridges at over 80°. Formation energies have the Fermi level at the method's own valence edge, and exchange atoms with bcc Na. They leave out what the glass itself gained, where undoing the defect shows a gain. If the Na held all the change, its formal valence would be the charge. An atom's spin or share is that in its Voronoi cell.", "charges_tried": ["+1", "0"], "site": "3 of 6", "place_angstrom": [9.76, 10.01, 4.95], "the_host_cells_atoms_by_number_of_bonds_in_r2scan": {"Al": {"4": 52, "5": 2}, "N": {"3": 3, "4": 48, "5": 3}}, "structure_before_relaxing_made_from_the_r2scan_host": {"lattice_angstrom": [[10.705, 0.008, -0.05], [0.007, 10.596, -0.036], [-0.052, -0.034, 10.426]], "positions_angstrom": {"Al1": [0.18, 5.6, 6.19], "Al2": [9.74, 8.95, 0.03], "Al3": [0.81, 7.41, 4.49], "Al4": [8.64, 6.79, 5.51], "Al5": [7.85, 10.58, 8.71], "Al6": [9.98, 5.23, 3.28], "Al7": [3.62, 3.82, 0.92], "Al8": [7.0, 4.4, 2.62], "Al9": [1.84, 9.58, 0.05], "Al10": [10.07, 8.92, 7.12], "Al11": [5.59, 8.86, 8.34], "Al12": [6.46, 2.64, 7.84], "Al13": [5.96, 7.33, 3.9], "Al14": [3.19, 8.7, 2.7], "Al15": [0.47, 6.68, 9.17], "Al16": [4.3, 9.15, 5.43], "Al17": [2.91, 1.41, 4.51], "Al18": [7.41, 5.04, 7.98], "Al19": [2.12, 4.31, 3.84], "Al20": [-0.01, 2.29, 3.28], "Al21": [10.33, 1.39, 9.77], "Al22": [5.8, 7.03, 6.64], "Al23": [6.03, 1.78, 0.34], "Al24": [1.86, 9.56, 5.66], "Al25": [9.73, 3.55, 8.34], "Al26": [4.44, 5.4, 8.62], "Al27": [6.27, 4.8, 10.29], "Al28": [8.94, 8.24, 2.96], "Al29": [2.64, 1.92, 9.81], "Al30": [7.32, 9.58, 5.58], "Al31": [3.19, 8.3, 8.06], "Al32": [1.85, 4.06, 8.41], "Al33": [8.57, 0.94, 3.85], "Al34": [0.53, 4.23, 0.77], "Al35": [9.81, 0.95, 6.47], "Al36": [3.13, 6.24, 6.01], "Al37": [1.28, 0.94, 7.89], "Al38": [5.68, 10.45, 3.06], "Al39": [5.76, 1.91, 4.73], "Al40": [8.4, 3.54, 5.39], "Al41": [3.64, 7.24, 0.07], "Al42": [3.62, 3.23, 6.63], "Al43": [4.62, 9.96, 0.2], "Al44": [8.93, 6.2, 0.75], "Al45": [4.25, 5.97, 2.02], "Al46": [0.58, 10.03, 2.76], "Al47": [4.13, 0.78, 7.37], "Al48": [8.62, 3.26, 1.11], "Al49": [0.91, 7.22, 1.64], "Al50": [5.06, 4.71, 4.13], "Al51": [3.23, 1.11, 2.06], "Al52": [6.83, 8.67, 0.51], "Al53": [8.11, 7.39, 8.66], "Al54": [8.48, 0.32, 1.46], "N55": [9.85, 3.17, 10.23], "N56": [0.58, 10.27, 6.71], "N57": [6.72, 3.4, 0.99], "N58": [0.59, 3.99, 2.74], "N59": [9.0, 1.91, 2.27], "N60": [4.45, 5.41, 0.15], "N61": [7.79, 5.81, 9.69], "N62": [6.46, 10.6, 1.27], "N63": [7.19, 8.9, 9.14], "N64": [4.9, 6.19, 5.27], "N65": [6.61, 1.32, 9.07], "N66": [4.46, 1.24, 3.45], "N67": [10.4, 7.02, 3.04], "N68": [0.54, 9.0, 1.15], "N69": [2.75, 3.11, 5.08], "N70": [5.2, 2.13, 6.54], "N71": [2.11, 7.81, 9.44], "N72": [4.82, 8.82, 3.64], "N73": [5.82, 8.92, 6.45], "N74": [8.43, 8.01, 1.15], "N75": [1.66, 8.97, 3.89], "N76": [5.11, 8.23, 0.43], "N77": [7.69, 7.96, 4.39], "N78": [6.9, 0.4, 4.43], "N79": [9.37, 5.09, 5.05], "N80": [5.91, 5.89, 2.78], "N81": [3.18, 10.01, 1.32], "N82": [4.1, 2.0, 0.57], "N83": [2.02, 3.67, 10.25], "N84": [10.42, 1.91, 7.93], "N85": [4.74, 7.16, 8.19], "N86": [9.12, 0.07, 10.19], "N87": [3.3, 0.11, 5.81], "N88": [2.81, 7.11, 1.82], "N89": [0.28, 5.02, 7.99], "N90": [6.64, 3.56, 4.31], "N91": [1.51, 1.14, 3.07], "N92": [8.14, 3.51, 7.27], "N93": [2.87, 8.1, 6.28], "N94": [10.35, 7.49, 5.97], "N95": [7.57, 6.6, 7.03], "N96": [9.39, 10.05, 2.99], "N97": [3.17, 4.89, 7.42], "N98": [8.66, 4.9, 2.04], "N99": [3.66, 4.38, 2.74], "N100": [1.35, 0.59, 9.76], "N101": [5.85, 4.27, 8.54], "N102": [9.58, 2.03, 4.94], "N103": [4.12, 9.98, 8.68], "N104": [2.76, 2.12, 7.95], "N105": [9.89, 8.01, 8.79], "N106": [0.11, 6.04, 0.43], "N107": [8.57, 10.18, 6.89], "N108": [1.65, 5.79, 4.98], "Na109": [9.76, 10.01, 4.95]}}, "gap_in_hse06_ev": 3.42, "gap_in_r2scan_ev": 2.65, "levels": [{"charges": "+1/0", "above_valence_edge_in_hse06_ev": 3.03, "below_conduction_edge_in_hse06_ev": 0.4, "above_valence_edge_in_r2scan_ev": 2.34, "notes_on_hse06": ["Here a carrier lies mainly on the film's atoms beyond the defect's first neighbours at charge 0, in a trap that the film has anyway or that the defect made."]}], "states_in_hse06": [{"charge": "+1", "unpaired_electrons": 0, "lowest_of_the_charges_tried_at_fermi_levels": "below 3.03 eV", "formation_energy_in_r2scan_ev": 0.19, "correction_included_in_hse06_ev": 0.3, "bonds_of_the_added_Na": "N at 2.15, N at 2.32, N at 2.34, N at 2.52, N at 2.61, N at 2.76 Å", "other_minima": [{"uncorrected_energy_over_this_in_hse06_ev": 0.3, "unpaired_electrons": 0}], "unpaired_electrons_tried_in_either_method": [0], "starts": {"HSE06": 2, "r²SCAN": 8}, "largest_force_ev_per_angstrom": 0.018, "relaxed_positions_of_atoms_that_moved_over_0.15_angstrom": {"Na109": [9.96, 9.52, 4.88]}}, {"charge": "0", "unpaired_electrons": 1, "carriers": "some trapped elsewhere in the film", "lowest_of_the_charges_tried_at_fermi_levels": "above 3.03 eV", "formation_energy_in_r2scan_ev": 2.54, "bonds_of_the_added_Na": "N at 2.15, N at 2.33, N at 2.34, N at 2.51, N at 2.61, N at 2.75 Å", "atoms_with_most_spin": [{"atom": "Al50", "spin": 0.34, "from_the_added_atom_angstrom": 6.8, "bonds": "N at 1.89, N at 1.99, N at 2.03, N at 2.29 Å"}, {"atom": "Al42", "spin": 0.16, "from_the_added_atom_angstrom": 6.3, "bonds": "N at 1.83, N at 1.92, N at 1.97, N at 2.03 Å"}], "unpaired_electrons_tried_in_either_method": [1], "starts": {"HSE06": 2, "r²SCAN": 14}, "largest_force_ev_per_angstrom": 0.01, "relaxed_positions_of_atoms_that_moved_over_0.15_angstrom": {"Al11": [5.53, 8.82, 8.53], "Al42": [3.58, 3.26, 6.44], "Al45": [4.17, 5.86, 2.1], "Al50": [5.12, 4.72, 4.34], "N64": [4.97, 6.34, 5.3], "N69": [2.31, 2.93, 5.16], "N76": [5.12, 8.36, 0.23], "Na109": [9.96, 9.51, 4.88]}}]}